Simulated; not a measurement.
{"formula": "TaVPd4", "space_group": "C2/m", "property": "relaxed structure and formation energy", "method": {"name": "r²SCAN", "program": "dft", "known_error": "On magnetic metals in our tests, it missed measured formation enthalpies by 0.08 eV per atom and volumes by 2% on average. Its competing phases and elements may have used any of our builds. Put on one zero, their energies agreed within 0.13 meV per atom in nine of ten, but about one magnetic run in fifty ended in another state."}, "notes": ["A learned potential took the relaxation's first steps, and DFT finished it. No distortion of lower symmetry was looked for, except any that an order of spins or orbitals brings, so the crystal may be unstable against one.", "The values with spin–orbit coupling rest on a further run, with no atom moved and the spins started along c. All the others leave it out.", "The hull is built from a list of measured and predicted phases of these elements, in the same method. Most of those were relaxed by a learned potential and then loosely by DFT, which in a few left the potential's cell as it was.", "In our tests the cohesive energies of 22 transition metals missed by 0.4 eV per atom on average, and a compound carries its elements' errors in proportion.", "The states at the Fermi level are averaged over about 0.1 eV.", "A label such as Pd1 counts that element's sites, in the structure's order.", "The formation energy is relative to bcc Ta, bcc V and fcc Pd (ferromagnetic in r²SCAN, unlike the real metal; the moments lower that metal by about 10 meV per Pd atom).", "Our list of phases has no other structure of this formula, so none was compared.", "A non-collinear magnetic order, of which none was calculated, may be lower.", "r²SCAN can give a metal moments that are too large, or that the real one lacks, and can choose the wrong order."], "structure": {"cell": {"a": 4.706, "b": 8.424, "c": 4.699, "beta": 104.02}, "sites": [["Ta", "2a", 0, 0, 0], ["V", "2d", 0, 0.5, 0.5], ["Pd", "4g", 0, 0.3379, 0], ["Pd", "4h", 0, 0.1628, 0.5]], "relaxed_in": "r²SCAN", "before_relaxation": {"source": "a calculated one from the Alexandria database", "space_group": "C2/m", "cell": {"a": 4.777, "b": 8.415, "c": 4.772, "beta": 107.68}, "sites": [["Ta", "2a", 0, 0, 0], ["V", "2d", 0, 0.5, 0.5], ["Pd", "4g", 0, 0.3372, 0], ["Pd", "4h", 0, 0.1645, 0.5]]}}, "values": {"formation_energy_eV_per_atom": -0.393, "energy_above_hull_meV_per_atom": 15, "cohesive_energy_eV_per_atom": 5.23, "band_gap_eV": 0.0, "states_at_fermi_level_per_eV_per_atom": 0.44, "unenhanced_sommerfeld_coefficient_mJ_per_K2_per_mol_of_atoms": 1.03, "density_g_per_cm3": 12.08, "volume_Å3_per_atom": 15.06, "magnetic_order": "antiferromagnetic", "kind_of_order_is_decided_in_this_method": true, "net_moment_μB_per_formula_unit": 0.0, "formation_energy_with_spin_orbit_eV_per_atom": -0.393, "band_gap_with_spin_orbit_eV": 0.0, "states_at_fermi_level_with_spin_orbit_per_eV_per_atom": 0.44, "dimensions_of_bonding": 3, "is_polar": false, "nearest_neighbours_Å": {"Ta–Pd": 2.72, "V–Pd": 2.72}, "neighbours": {"Ta": "10 Pd (8 at 2.72 and 2 at 2.85 Å) and 2 V at 2.89 Å [cuboctahedron]", "V": "10 Pd (8 at 2.72 and 2 at 2.84 Å) and 2 Ta at 2.89 Å [cuboctahedron]", "Pd1": "2 V at 2.72 Å, 3 Ta (2 at 2.72 and 1 at 2.85 Å) and 7 Pd at 2.73 to 2.89 Å [cuboctahedron]", "Pd2": "2 Ta at 2.72 Å, 3 V (2 at 2.72 and 1 at 2.84 Å) and 7 Pd (1 at 2.74, 4 at 2.77 and 2 at 2.89 Å) [cuboctahedron]"}, "lowest_mixture_of_other_formulas": [{"formula": "TaPd3", "space_group": "I4/mmm", "share_of_atoms": 0.667, "formation_energy_eV_per_atom": -0.481, "structure_is_from": "the Materials Project"}, {"formula": "V3Pd2", "space_group": "I4/mmm", "share_of_atoms": 0.208, "formation_energy_eV_per_atom": -0.228, "structure_is_from": "OQMD"}, {"formula": "VPd2", "space_group": "Immm", "share_of_atoms": 0.125, "formation_energy_eV_per_atom": -0.314, "structure_is_from": "the Materials Project"}], "energy_above_that_mixture_meV_per_atom": 15}, "run_times": {"relaxation_and_ground_state": ["The learned potential PET-OMat, first guess at the structure, which DFT may not use (6 atoms): 8 s on 4 vCPUs (Intel Xeon).", "r²SCAN single point, 4 runs (6 atoms): from 11 s (96 k-points, spin-polarised) to 22 s (8×8×8 k-mesh, spin-polarised, light settings) on 4 vCPUs (AMD EPYC), summing to 61 s.", "r²SCAN single point, 8 runs (spin-polarised): from 10 s (12 atoms, 180 k-points, light settings) to 31 s (24 atoms, 128 k-points, light settings) on 16 vCPUs (AMD EPYC), summing to 2.2 min.", "r²SCAN relaxation, 3 runs (spin-polarised): from 18 s (6 atoms, 8×8×8 k-mesh, 6 steps) to 34 s (12 atoms, 486 k-points, 4 steps) on 16 vCPUs (AMD EPYC), summing to 79 s.", "r²SCAN single point with band energies (12 atoms, 486 k-points, bands at 374 k-points, spin-polarised): 64 s on 16 vCPUs (AMD EPYC).", "r²SCAN single point with density of states (12 atoms, 108 k-points, 864-point k-mesh for the density of states, spin-polarised): 26 s on 16 vCPUs (AMD EPYC).", "r²SCAN+SOC single point with density of states (12 atoms, 108 k-points, 864-point k-mesh for the density of states): 94 s on 16 vCPUs (AMD EPYC).", "Together these used 1.8 vCPU-hours."]}}